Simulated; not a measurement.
{"defect": "interstitial H", "place": "1.5 Å into the InP from interface 2, the lower cation-terminated (001) face of InP under Al₂O₃", "stack": "Al₂O₃ on In-terminated InP(001)", "series": ["interstitial H in a stack of Al₂O₃ on In-terminated InP(001), by its depth at interface 2, the lower cation-terminated (001) face of InP under Al₂O₃"], "model": "The clean cell has 262 atoms and is 11.8 × 11.8 Å in the plane. It repeats 19 Å of InP and 13 Å of amorphous Al₂O₃, with no vacuum. The cell is a periodic stack of 19 Å of InP(001), at its own r²SCAN lattice in the plane, and 13 Å of amorphous Al₂O₃, of about 3.2 g/cm³. The channel's two faces have 34 In–O and 2 In–H bonds. The film has just enough oxygen to close every shell. The learned potentials NEP89 and PET-MAD melted the film and cooled it over about 140 ps, with restraints that kept the faces' chosen bonds, the layers and a small dipole, and kept it from crystallising. It was chosen from several such quenches for a clean gap and a weak field in the channel, in r²SCAN, as Al₂O₃ on cation-terminated In₀.₅Ga₀.₅As(001), whose elements were then changed. r²SCAN made and undid 12 defects in it, to let it settle, and relaxed its atoms and its period. A real interface has many local structures, and this is only one model. The disorder of so small a cell leaves a built-in field of about 0.5 V/nm in the film, in HSE06, which shifts its levels with depth.", "method": "Plane-wave PAW DFT in our DFT code, with waves that fade out about a cutoff of 510 eV and end at 561, the one k-point (¼, ¼, ¼) and 0.01 eV of Gaussian smearing. The meta-GGA r²SCAN and the screened hybrid HSE06 each relaxed all the atoms, at a fixed lattice. The learned potential PET-MAD, which knows no charge, relaxed 74 starts near this site and proposed 24 forms. Rough neutral single points, and then the relaxed states' orbitals, suggested which charges could be stable with the Fermi level between about -1.3 and 2.9 eV on HSE06's scale below. No charge past ±4 was tried, nor past ±2 in a cell that differs from the clean one only by an O atom or an added H. r²SCAN relaxed the likeliest forms, and some that were built by rule, with the charge +1, 0 or −1. In each charge that it held, it also relaxed any new form among the lowest two that another learned potential found from those forms and 32 or more distortions. That search had two rounds, whose starts and forms are counted together, repeats included. The second had more and other distortions, and handed up to twice as many forms to r²SCAN. HSE06 relaxed the lowest of them and further starts, with the charge +1, 0 or −1. Each charge's lowest state was then solved again, in every functional, with a free spin and a search for lower electronic states. A charge counts only if it stays at the defect. Its periodic images are removed by this study's own solution of Komsa and Pasquarello's model, with a Gaussian charge and a fitted dipole between layers of calculated permittivity, lined up at the far atoms. As a check, HSE06 relaxed each state again in a cell of twice the area, without that search. A layer's band edges are calculated apart, in the same functional on a k-mesh, and lined up by the potential at its inner atoms. They are the bulk material's, and lack a thin layer's confinement, though a monolayer's are those of the lone sheet. A crystal's have r²SCAN's shift from spin–orbit coupling, which nothing else has, and a glass's lie in the tails of its bands. No energy has vibrations or temperature.", "known_errors": "Against 10 measured levels of dangling bonds at Si and SiC under SiO₂, HSE06 was 0.58 eV off on average (28% of the gap). That failed our check, as it did no better between like cases than predicting no change. On Si its +1/0 levels were on average 0.31 eV too low (28%), and its 0/−1 levels 0.13 eV too high (12%). On SiC those of a C adatom over a second-layer C, which may not be the measured centre, were 2.01 eV too high (62%). Against 46 measured levels of main-group defects in bulk crystals, placed in the middle of such stacks' channels, HSE06 gave a value for 43, and was 0.13 eV off on average (7% of the gap). That missed our marks, but beat predicting no change between like cases. Against 24 measured levels of transition metals placed likewise, HSE06 was 0.18 eV off on average (13% of the gap). That passed our check. Against 9 measured levels in insulators, which are less surely assigned, HSE06 gave a value for 7, and was 0.54 eV off on average (8% of the insulator's calculated gap), mostly too low. That missed our marks, but beat predicting no change between like cases. Against 36 measured valence offsets at insulators, HSE06 was 0.73 eV off on average (36% of their size), mostly too low. That missed our marks, but beat predicting no change between like cases. HSE06's isotropic hyperfine couplings were a median of 22% from 9 measured ones. That missed our marks, but beat predicting no change between like cases. This stack's HSE06 barrier for electrons from the valence edge of InP into amorphous Al₂O₃, as a mean over its interfaces, is 0.16 eV (4%) over the median of 2 laboratories' measurements, which span 0.6 eV. A 4×4 k-mesh moved r²SCAN's formation energies of seven defects by up to 0.03 eV (about 1%) in a stack on Si that is 12 Å wide, and a Si vacancy's by 0.18 eV (about 5%) in one of 11 Å. The search for forms had one round unless the method says two, and it can miss a lower one, above all in a glass. After one round, a harder search put some charge over 0.1 eV lower in r²SCAN in 18 of 70 random defects, by 0.55 eV on average (19% of those formation energies) and up to 1.3. After two, a third round did so in 8 of 50 others, by 0.47 eV on average (23% of those formation energies) and up to 1.0. A state with fewer than two unpaired electrons had our DFT code's light search for lower electronic states, and its standard one lowered none of 180 such states. In 139 defects, VASP's r²SCAN levels on the same structures differed by 0.02 eV on average (0.8% of the first layer's HSE06 gap).", "notes": ["At a level outside the gap of InP, one of the two charges would in time give its carrier to those bands. It stays at the defect here, since this thin cell's gap is wider or its own atoms hold it."], "conventions": "Edges, levels and orbitals count from each functional's own valence edge of InP, where that layer comes nearest to the defect. A formation energy has the Fermi level there, and exchanges atoms with H₂ molecules. Atoms keep their numbers in the clean stack. The near atoms' places count from the defect's centre, with z across the layers. Each is at its periodic image nearest that, so a bond may cross the cell's edge. An IAO charge is an atom's charge in our DFT code's intrinsic atomic orbitals. A distortion includes any shift of whole layers against each other, which so small a cell can exaggerate.", "band_edges_eV": {"HSE06": {"InP": {"valence": 0.0, "conduction": 1.32}, "amorphous Al₂O₃": {"valence": -1.3, "conduction": 4.14}}, "HISS": {"InP": {"valence": 0.0, "conduction": 1.7}, "amorphous Al₂O₃": {"valence": -1.75, "conduction": 4.76}}, "TASK": {"InP": {"valence": 0.0, "conduction": 1.78}, "amorphous Al₂O₃": {"valence": -0.83, "conduction": 5.29}}, "r²SCAN": {"InP": {"valence": 0.0, "conduction": 1.0}, "amorphous Al₂O₃": {"valence": -0.75, "conduction": 3.62}}, "G₀W₀ from HSE06, in the bulk crystal, on HSE06's scale, with no like correction to the defect's levels": {"known_error": "G₀W₀'s edges aren't shown to be better than the hybrids'. It has no vertex terms or vibrations, its gap of Si is 1.41 eV, or 26% over the 1.12 measured at room temperature, and a start from r²SCAN made seven crystals' gaps 6 to 15% narrower.", "InP": {"valence": -0.57, "conduction": 0.9}}}, "lowest held charges as the Fermi level rises through the gap of InP": {"HSE06": ["+1"], "HISS": ["+1"], "TASK": ["+1", "−1"], "r²SCAN": ["+1"]}, "charge_transition_levels": [{"charges": "+1/0", "eV": {"HSE06": 1.77, "HISS": 2.06, "TASK": 1.71, "r²SCAN": 1.44}, "against InP": {"over the conduction edge": ["HSE06", "HISS", "r²SCAN"], "in the gap": ["TASK"]}, "in_HSE06": {"both_charges_can_be_the_lowest": false, "that without the shift of the whole InP against the rest": 4.3, "from the edges of InP, eV": {"over_valence": 1.77, "under_conduction": -0.44}, "from the edges of amorphous Al₂O₃, eV": {"over_valence": 3.06, "under_conduction": 2.37}, "at the fixed atoms of charge 0": {"vertical_level_eV": 1.26, "relaxation_energy_eV": 0.51}, "eV in a cell of twice the area": 1.75}}, {"charges": "+1/−1", "eV": {"HSE06": 1.66, "HISS": 1.91, "TASK": 1.41, "r²SCAN": 1.34}, "against InP": {"over the conduction edge": ["HSE06", "HISS", "r²SCAN"], "in the gap": ["TASK"]}, "in_HSE06": {"both_charges_can_be_the_lowest": true, "mass_weighted_distortion_angstrom_root_u": 15.9, "note": "The two charges differ in their bonds, so the distortion and any relaxation energy include that rebonding, which may have a barrier.", "from the edges of InP, eV": {"over_valence": 1.66, "under_conduction": -0.34}, "from the edges of amorphous Al₂O₃, eV": {"over_valence": 2.96, "under_conduction": 2.48}, "eV in a cell of twice the area": 1.66}}, {"charges": "0/−1", "eV": {"HSE06": 1.55, "HISS": 1.76, "TASK": 1.12, "r²SCAN": 1.24}, "against InP": {"over the conduction edge": ["HSE06", "HISS", "r²SCAN"], "in the gap": ["TASK"]}, "in_HSE06": {"both_charges_can_be_the_lowest": false, "mass_weighted_distortion_angstrom_root_u": 16.1, "note": "The two charges differ in their bonds, so the distortion and any relaxation energy include that rebonding, which may have a barrier.", "from the edges of InP, eV": {"over_valence": 1.55, "under_conduction": -0.23}, "from the edges of amorphous Al₂O₃, eV": {"over_valence": 2.85, "under_conduction": 2.59}, "at the fixed atoms of charge −1": {"vertical_level_eV": -0.1, "relaxation_energy_eV": 1.66}, "eV in a cell of twice the area": 1.57}}], "U = E(q+1) + E(q−1) − 2E(q), in eV, by q": {"0": {"HSE06": -0.22, "HISS": -0.3, "TASK": -0.59, "r²SCAN": -0.2}}, "charge_states": [{"charge": "+1", "formation_energy_eV": {"HSE06": -0.68, "HISS": -0.91, "r²SCAN": -0.4}, "in_HSE06": {"net_spin_moment_mu_B": 0, "atoms": [{"atom": "H263", "bonds_angstrom": {"P14": 1.417}, "iao_charge": 0.0}, {"atom": "In6", "bonds_angstrom": {"O165": 2.145, "O117": 2.146, "O126": 2.155, "P13": 2.537}, "bond_angles_degrees": [77.7, 91.5, 105.3, 119.4, 119.5, 138.8], "iao_charge": 1.05, "iao_charge_in_the_clean_stack": 0.84}, {"atom": "P14", "bonds_angstrom": {"H263": 1.417, "In24": 2.548, "In3": 2.568, "In17": 2.584}, "bond_angles_degrees": [100.7, 103.4, 107.8, 110.0, 113.0, 119.8], "iao_charge": -0.15, "iao_charge_in_the_clean_stack": -0.34}], "new_bonds_angstrom": {"In6–O165": 2.15, "P14–H263": 1.42}, "broken_bonds_angstrom": {"In6–P14": 4.04}, "largest_move_of_a_host_atom_angstrom": {"within 5 Å": 1.17, "beyond": 0.16}, "included_correction_for_periodic_images_eV": 0.02, "near_atoms_angstrom": {"H263": [0.04, -0.05, -0.03], "P14": [0.97, 0.8, 0.62], "In6": [-1.0, -1.62, -1.94], "O117": [-1.72, 0.36, -2.36], "P13": [-2.03, -2.25, 0.29], "In24": [-0.6, 2.18, 2.08], "In17": [2.44, -0.83, 1.98], "In3": [2.05, 2.3, -1.17], "O126": [1.07, -2.1, -2.32], "O118": [3.22, 0.23, -1.74], "In7": [-3.0, 1.73, -1.29], "Al197": [2.53, -1.02, -2.77], "In21": [-3.54, -0.7, 1.78], "P29": [-2.06, 0.63, 3.43], "P15": [-2.11, 3.47, 0.49], "In22": [-0.45, -3.69, 1.85], "P30": [0.91, -2.24, 3.45], "O165": [-1.47, -1.73, -4.03]}}, "change of HSE06's formation energy in a cell of twice the area, eV": 0.0, "higher_forms_without_the_electronic_search": {"r²SCAN": [{"eV_higher": 0.39, "net_spin_moment_mu_B": 0, "new_bonds_angstrom": {"In6–O165": 2.17, "P14–H263": 1.42}, "broken_bonds_angstrom": {"In6–P14": 4.07}}, {"eV_higher": 0.52, "net_spin_moment_mu_B": 0, "new_bonds_angstrom": {"In6–O165": 2.47, "P14–H263": 1.43}, "broken_bonds_angstrom": {"P14–In24": 3.46}}, {"eV_higher": 0.56, "net_spin_moment_mu_B": 0, "new_bonds_angstrom": {"In6–O165": 2.46, "P14–H263": 1.43}, "broken_bonds_angstrom": {"P14–In17": 3.61}}, {"eV_higher": 0.66, "net_spin_moment_mu_B": 0, "new_bonds_angstrom": {"P13–H263": 1.43}, "broken_bonds_angstrom": {"P13–In21": 3.47}}]}}, {"charge": "0", "formation_energy_eV": {"HSE06": 1.09, "HISS": 1.15, "r²SCAN": 1.05}, "in_HSE06": {"net_spin_moment_mu_B": 1, "atoms": [{"atom": "H263", "bonds_angstrom": {"P14": 1.415}, "iao_charge": 0.01}, {"atom": "In7", "bonds_angstrom": {"O127": 2.101, "O117": 2.234, "P15": 2.768, "P10": 2.809}, "bond_angles_degrees": [88.7, 93.3, 106.3, 110.1, 127.5, 129.7], "iao_charge": 0.68, "iao_charge_in_the_clean_stack": 0.88}, {"atom": "In6", "bonds_angstrom": {"O117": 2.082, "O126": 2.145, "O165": 2.202, "P13": 2.552}, "bond_angles_degrees": [76.7, 90.9, 110.1, 115.3, 120.2, 136.8], "iao_charge": 1.03, "iao_charge_in_the_clean_stack": 0.84}, {"atom": "P14", "bonds_angstrom": {"H263": 1.415, "In24": 2.56, "In3": 2.561, "In17": 2.583}, "bond_angles_degrees": [100.6, 103.5, 107.2, 109.6, 114.8, 119.0], "iao_charge": -0.16, "iao_charge_in_the_clean_stack": -0.34}], "new_bonds_angstrom": {"In6–O165": 2.2, "P14–H263": 1.42}, "broken_bonds_angstrom": {"In6–P14": 4.05}, "largest_move_of_a_host_atom_angstrom": {"within 5 Å": 1.16, "beyond": 0.24}, "hirshfeld_spins": {"In7": 0.31, "P10": 0.09, "P15": 0.09, "O117": 0.08}, "hyperfine_couplings_MHz": [{"atom": "In7", "isotope": "In-115", "isotropic": 6709.8, "principal_values": [6673.4, 6691.1, 6765.0]}, {"atom": "P15", "isotope": "P-31", "isotropic": 577.1, "principal_values": [557.2, 564.8, 609.5]}, {"atom": "P10", "isotope": "P-31", "isotropic": 552.9, "principal_values": [530.8, 539.2, 588.8]}, {"atom": "In20", "isotope": "In-115", "isotropic": 551.8, "principal_values": [535.2, 538.7, 581.4]}], "localised_orbitals": [{"eV": 1.42, "spin": "up", "filling": 1.0, "share_on_the_near_atoms": 0.54, "largest_shares": {"In7": 0.28, "P10": 0.1, "P15": 0.1, "O117": 0.08}}], "included_correction_for_periodic_images_eV": -0.02, "near_atoms_angstrom": {"H263": [0.0, 0.0, 0.0], "P14": [0.93, 0.85, 0.65], "In6": [-0.96, -1.61, -1.96], "O117": [-1.5, 0.32, -2.52], "P13": [-2.05, -2.21, 0.27], "In24": [-0.65, 2.27, 2.08], "In17": [2.41, -0.8, 1.99], "In3": [2.01, 2.31, -1.14], "O126": [1.09, -2.13, -2.33], "In7": [-2.83, 1.66, -1.33], "O118": [3.2, 0.22, -1.73], "Al197": [2.55, -1.04, -2.76], "In21": [-3.58, -0.61, 1.72], "P29": [-2.1, 0.67, 3.42], "In22": [-0.48, -3.65, 1.84], "P30": [0.88, -2.21, 3.46], "P15": [-2.18, 3.58, 0.55], "O165": [-1.44, -1.83, -4.09], "P10": [-5.01, 0.92, 0.27], "O127": [-3.64, 2.57, -3.04]}}, "change of HSE06's formation energy in a cell of twice the area, eV": -0.01, "higher_forms_without_the_electronic_search": {"r²SCAN": [{"eV_higher": 0.38, "net_spin_moment_mu_B": 1, "new_bonds_angstrom": {"P14–H263": 1.43}, "broken_bonds_angstrom": {"P14–In24": 3.52}}, {"eV_higher": 0.45, "net_spin_moment_mu_B": 1, "new_bonds_angstrom": {"P13–H263": 1.43, "O165–Al213": 2.25}, "broken_bonds_angstrom": {"P13–In21": 3.56}}, {"eV_higher": 0.51, "net_spin_moment_mu_B": 1, "new_bonds_angstrom": {"P14–H263": 1.46}, "broken_bonds_angstrom": {"In3–P14": 2.94}}, {"eV_higher": 0.56, "net_spin_moment_mu_B": 1, "new_bonds_angstrom": {"P30–H263": 1.45}, "broken_bonds_angstrom": {"P30–In33": 3.08}}, {"eV_higher": 1.06, "net_spin_moment_mu_B": 1}]}}, {"charge": "−1", "formation_energy_eV": {"HSE06": 2.64, "HISS": 2.9, "r²SCAN": 2.29}, "in_HSE06": {"net_spin_moment_mu_B": 0, "atoms": [{"atom": "H263", "bonds_angstrom": {"In6": 2.022, "In22": 2.065}, "bond_angles_degrees": [119.4], "iao_charge": -0.24}], "new_bonds_angstrom": {"In6–H263": 2.02, "In22–H263": 2.07}, "largest_move_of_a_host_atom_angstrom": {"within 5 Å": 0.39, "beyond": 0.1}, "localised_orbitals": [{"eV": 0.02, "spin": "both", "filling": 1.0, "share_on_the_near_atoms": 0.64, "largest_shares": {"H263": 0.26, "P13": 0.11, "P14": 0.07, "P16": 0.07}}], "included_correction_for_periodic_images_eV": 0.05, "near_atoms_angstrom": {"P14": [0.83, 0.77, 0.43], "In6": [-0.35, -1.04, -0.96], "H263": [0.69, -2.21, 0.32], "O117": [-1.63, 0.27, -2.28], "In24": [-0.62, 2.16, 1.98], "In17": [2.32, -0.8, 1.82], "P13": [-2.24, -2.16, 0.38], "O126": [1.13, -2.0, -2.28], "In3": [2.02, 2.37, -1.12], "In7": [-2.95, 1.65, -1.3], "O118": [3.3, 0.23, -1.75], "In22": [-0.34, -3.44, 1.63], "Al197": [2.6, -1.02, -2.77], "P29": [-2.1, 0.65, 3.43], "P15": [-2.17, 3.5, 0.47], "In21": [-3.66, -0.71, 1.87], "P30": [0.93, -2.19, 3.47]}}, "change of HSE06's formation energy in a cell of twice the area, eV": 0.01, "higher_forms_without_the_electronic_search": {"r²SCAN": [{"eV_higher": 0.35, "net_spin_moment_mu_B": 0, "new_bonds_angstrom": {"In6–O165": 2.26, "P14–H263": 1.42}, "broken_bonds_angstrom": {"In6–P14": 4.02, "In7–P10": 3.0}}, {"eV_higher": 0.49, "net_spin_moment_mu_B": 0, "new_bonds_angstrom": {"P30–H263": 1.46}, "broken_bonds_angstrom": {"P30–In33": 3.01}}, {"eV_higher": 0.56, "net_spin_moment_mu_B": 0, "new_bonds_angstrom": {"P14–H263": 1.43, "O165–Al213": 2.21}, "broken_bonds_angstrom": {"In7–P10": 3.04, "In7–P15": 2.96, "P14–In24": 3.56}}]}}], "agreement_of_the_functionals": {"formation_energies_of_one_sign": "3 of 3"}, "run_times": ["r²SCAN relaxation in our DFT code, 20 runs (262 to 263 atoms): 101 to 1,058 s each on 16 vCPUs (AMD EPYC, AMD EPYC 9755, Intel Xeon, Intel Xeon 6975P-C).", "search of the defect's forms with the learned potential PET-MAD, 2 runs (263 atoms): 327 to 354 s each on 16 vCPUs (Intel Xeon).", "r²SCAN single point with a search for lower states in our DFT code, 4 runs (262 to 263 atoms): 168 to 498 s each on 16 vCPUs (AMD EPYC, Intel Xeon).", "r²SCAN rough single points on the proposed forms in our DFT code, 4 runs (263 atoms): 135 to 230 s each on 16 vCPUs (AMD EPYC, AMD EPYC 9755, Intel Xeon).", "relaxations with a learned potential, and not DFT, 6 runs (263 atoms): 8 to 14 s each on one shared H100.", "HSE06 relaxation in our DFT code, 4 runs (262 to 263 atoms): 211 to 552 s each on 32 vCPUs (AMD EPYC, Intel Xeon).", "HSE06 single point with a search for lower states in our DFT code (262 atoms): 54 s on one H200.", "HSE06 single point with a search for lower states in our DFT code, 5 runs (263 atoms): 46 to 99 s each on one H100.", "HISS single point with a search for lower states in our DFT code, 3 runs (263 atoms): 61 to 124 s each on one H100.", "HISS single point with a search for lower states in our DFT code (262 atoms): 61 s on one H200.", "TASK single point with a search for lower states in our DFT code, 3 runs (263 atoms): 14 to 17 s each on one H100.", "TASK single point with a search for lower states in our DFT code (262 atoms): 163 s on 16 vCPUs (AMD EPYC).", "r²SCAN relaxation in our DFT code (262 atoms): 14 s on one H100.", "HSE06 relaxation in our DFT code (524 atoms): 54 s on one H200.", "HSE06 relaxation in our DFT code, 3 runs (525 atoms): 46 to 102 s each on one H100."]}